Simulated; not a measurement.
{"formula": "Ag2CuGaSe4", "space_group": "I-4", "property": "orbital make-up of the electronic states", "method": {"name": "r²SCAN, with Löwdin's projections of the states", "program": "our DFT code", "known_error": "In our tests on 61 crystals, our DFT code and VASP agreed within 0.05 eV on a centre and 1 point on a share nine times in ten, but another choice of orbitals often changes a share by 10 to 60% of itself, and typically moves a centre by 0.1 eV, or by 0.3 for an early metal's d and 0.7 for a metal's p."}, "notes": ["Our DFT code projects the states on free atoms' orbitals, made orthogonal by Löwdin's method, and our own script averages over energy, so counts and shares are approximate.", "A shell's centre is the mean energy of the middle 80% of its filled states, over all its element's atoms, and its marks are the means around their 10% and 90% points. Its count includes its share of the bonds, so a formally empty shell has one too.", "Energies are from the Fermi level, and states are counted down to −12 eV, or −17 for Ga 4s, Ga 4p and Se 4p. A shell may have gaps between its marks, so its centre is a mean and needn't be a level. Weight in a distant band can pull a mark far out, and the centre too.", "Densities of states are of both spins, and are converged to about 5%, except beside narrow peaks and in dips. Those at the Fermi level are averaged over about 0.1 eV, so beside a steep edge they take in its tail.", "The rest of the states lies in shells that aren't named, such as most elements' outer s, or in no orbital, as between the atoms. Most metals' empty p shells aren't projected on, so their neighbours' counts and shares take in part of that weight.", "These states are calculated without spin–orbit coupling, which would split Se 4p."], "values": {"filled_shells": {"Ag 4d": {"electrons_per_atom": 9.7, "centre_eV": -3.72, "lower_mark_eV": -4.7, "upper_mark_eV": -1.8}, "Cu 3d": {"electrons_per_atom": 9.6, "centre_eV": -2.41, "lower_mark_eV": -3.8, "upper_mark_eV": -0.9}, "Ga 4s": {"electrons_per_atom": 1.0, "centre_eV": -7.49, "lower_mark_eV": -13.7, "upper_mark_eV": -3.7}, "Ga 4p": {"electrons_per_atom": 1.7, "centre_eV": null, "lower_mark_eV": null, "upper_mark_eV": -1.4}, "Se 4p": {"electrons_per_atom": 4.6, "centre_eV": -2.87, "lower_mark_eV": -5.2, "upper_mark_eV": -0.5}}, "states_at_the_fermi_level_per_eV_per_atom": 0.84, "mean_states_per_eV_per_atom_in_ranges_from_the_fermi_level": {"−1.5 to 0 eV": 0.82, "−0.3 to 0 eV": 0.68, "0 to 0.3 eV": 0.64, "0 to 1.5 eV": 0.16}, "shares_at_the_fermi_level_percent": {"Se 4p": 68, "Cu 3d": 14, "Ag 4d": 13, "Ga 4p": 1, "the rest": 3}, "states_at_the_fermi_level_per_eV_per_atom_of_its_element": {"Ag 4d": 0.45, "Cu 3d": 0.96, "Ga 4s": 0.012, "Ga 4p": 0.054, "Se 4p": 1.15}}, "structure": {"cell": {"a": 5.852, "c": 11.119}, "sites": [["Ag", "2a", 0, 0, 0], ["Ag", "2c", 0, 0.5, 0.25], ["Cu", "2b", 0, 0, 0.5], ["Ga", "2d", 0, 0.5, 0.75], ["Se", "8g", 0.22, 0.2468, 0.6234]], "relaxed_in": "r²SCAN", "starting_structure": "a calculated one from the Alexandria database"}, "ground_state": {"method": "r²SCAN", "program": "our DFT code", "energy_above_hull_meV_per_atom": 57, "magnetic_order": "none"}, "notes_on_the_results": {"notes": ["Part of Ga 4p lies far down, among the s bands, which pull its lower mark down to −13.0 eV, and can pull its centre too, which comes out at −5.90 eV, so neither is given as a value.", "Within 1.5 eV of the Fermi level the density of states, per eV and atom and averaged over about 0.1 eV, is highest (1.14) at −1.45 eV. Within 1.5 eV of the Fermi level it is lowest (0.000) at +1.20 eV."]}, "run_times": {"this_property": ["Our DFT code, r²SCAN single point with density of states (8 atoms, 7×7×7 k-mesh, 13×13×13 k-mesh for the density of states): 60 s on 16 vCPUs (AMD EPYC)."]}}